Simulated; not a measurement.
{"formula": "Y5Bi4As", "space_group": "I4/mmm", "property": "band gap", "method": {"name": "HSE06, without phonons or spin–orbit coupling, but for the values that name the coupling", "program": "dft", "known_error": "In our tests HSE06 closed several narrow gaps, of up to 0.3 eV, and an optical one of 0.75 eV. A zero can also be false where the real crystal has a lower symmetry."}, "values": {"band_gap_eV": 0.0, "band_gap_with_spin_orbit_eV": 0.0}, "structure": {"cell": {"a": 4.389, "c": 30.969}, "sites": [["Y", "2a", 0, 0, 0], ["Y", "4e", 0, 0, 0.2006], ["Y", "4e", 0, 0, 0.4068], ["Bi", "4e", 0, 0, 0.0993], ["Bi", "4e", 0, 0, 0.3025], ["As", "2b", 0, 0, 0.5]], "relaxed_in": "r²SCAN+rVV10", "starting_structure": "a calculated one from the Alexandria database"}, "ground_state": {"method": "r²SCAN+rVV10", "program": "dft", "energy_above_hull_meV_per_atom": 36, "band_gap_eV": 0.0, "band_gap_with_spin_orbit_eV": 0.0, "magnetic_order": "none"}, "notes_on_the_results": {"notes": ["When HSE06 is made self-consistent with spin–orbit coupling, there is still no gap.", "The remaining notes are on the crystal's structure and ground state.", "Spin–orbit coupling takes the ground state's density of states at the Fermi level from 0.11 to 0.15 per eV per atom."]}, "run_times": {"this_property": ["HSE06 single point with band energies (10 atoms, 49 k-points, bands at 5 k-points): 26 s on 16 vCPUs (AMD EPYC).", "r²SCAN+SOC single point with band energies (10 atoms, 128 k-points, with a search for the band edges over many further k-points): 25 s on 16 vCPUs (AMD EPYC).", "HSE06+SOC single point with band energies (10 atoms, 49 k-points, bands at 3 k-points): 2.2 min on 32 vCPUs (AMD EPYC).", "r²SCAN single point, 2 runs (10 atoms): 7 s (49 k-points) and 18 s (288 k-points) on 4 vCPUs (AMD EPYC).", "r²SCAN single point with band energies (10 atoms, 243 k-points, bands at 91 k-points): 10 s on 16 vCPUs (AMD EPYC).", "Together these used 88 vCPU-minutes."]}}